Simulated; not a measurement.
{"material": "amorphous Ge₈As₅Se₇₁S₁₆", "family": "infrared chalcogenide glasses", "design": {"base": "Se", "second": "As", "second_percent": 5, "third": "S", "third_percent": 16, "fourth": "Ge", "fourth_percent": 8}, "nominal_atomic_percent": {"As": 5.0, "Ge": 8.0, "S": 16.0, "Se": 71.0}, "method": "One cell of this glass, which learned potentials quenched from the melt and DFT then relaxed. One cell's values scatter about the glass's. The melts were cooled under a load, which was chosen to bring six trial glasses near their measured densities. So fast a quench leaves more disorder than a real glass has, and the composition may really crystallise or unmix. VASP then calculated the cells in r²SCAN+rVV10 at one k-point, without spin. A cell counts as relaxed if no force is over 0.15 eV/Å. A learned potential proposes how the ions follow a strain or a field, and directions in which it slides are pinned. That can leave one cell's modulus a fifth too high. The moduli are Voigt's averages, an upper bound. Neighbours are counted within 0.4 Å of the sum of their covalent radii but not across four-membered rings, and their means are over the atoms. The mean bond length averages each kind of bond's median. The formation energy is from the elements' crystals and molecules, whose runs had their own cutoff and k-meshes, with no correction. The electrons' responses are plain r²SCAN's. The spectrum is of independent electrons on a finer mesh, with the empty bands raised by HSE06's shift. Tauc's line is fitted where α is 100,000 to 400,000 per cm. The index is at 1550 nm, from that spectrum alone. The index leaves out the defects' absorption, below the Tauc gap or under 0.25 eV in r²SCAN. A nearly gapless cell's index can be a fifth from the others'.", "check_against_measurements": {"summary": "Against measurements on chalcogenide films and glasses, this method's mean error, and its root-mean-square error in a change, were: density 3% low and 4% (32 cases, and 1 with no value); Young's modulus 14% low and 20% (32 cases); index 7% high and 11% (18 cases); dielectric constant κ 4% high and 24% (8 cases, and 2 with no value); Tauc gap 22% low and 29% (27 cases). Over amorphous materials of all sorts, they were 1% high and 2% for 50 bond lengths, and 1% high and 13% for 53 coordination numbers. Between like materials the Tauc gap did no better than predicting no change. There were too few cases to judge dielectric constant κ. No formation energy or thermal conductivity was compared.", "properties": {"density": {"bar": "met", "least_change_taken_as_resolved": "10%"}, "Young's modulus": {"bar": "missed, with an error in a change of 20%, against a bar of 13% and 44% for predicting no change", "least_change_taken_as_resolved": "22%"}, "refractive index": {"bar": "missed, with an error in a change of 11%, against a bar of 3.5% and 22% for predicting no change", "least_change_taken_as_resolved": "13%"}, "mean bond length": {"bar": "missed, with an error in a change of 2.7% among films, against a bar of 2% and 22% for predicting no change", "least_change_taken_as_resolved": "4%"}, "mean coordination number": {"bar": "missed, with an error in a change of 13% (15% among films), against a bar of 10% and 69% for predicting no change", "least_change_taken_as_resolved": "17%"}}, "failed": {"Tauc gap, between like materials": "an error in a change of 29%, against a bar of 9% and 24% for predicting no change"}}, "atoms_in_the_cell": {"As": 4, "Ge": 8, "S": 16, "Se": 70}, "density_g_per_cm3": 3.871, "youngs_modulus_gpa": 13.682, "mean_coordination": 2.204, "mean_bond_length_angstrom": 2.331, "formation_energy_ev_per_atom": 0.004, "static_dielectric_constant": 7.356, "refractive_index": 2.478, "tauc_gap_ev": 1.682, "bulk_modulus_gpa": 10.234, "shear_modulus_gpa": 5.356, "electronic_dielectric_constant": 6.136, "hse06_gap_between_levels_at_gamma_ev": 2.004, "failures": [], "structure_from_the_learned_potential": {"cubic_cell_side_angstrom": 14.278, "positions_angstrom": {"As": [[9.806, 12.31, 13.767], [8.168, 0.253, 11.424], [8.311, 4.871, 5.183], [1.582, 14.193, 1.235]], "Ge": [[1.387, 2.673, 5.695], [13.324, 10.738, 8.546], [11.949, 13.357, 2.494], [2.081, 9.159, 8.292], [10.058, 11.514, 4.701], [1.607, 3.209, 2.322], [1.01, 5.102, 13.784], [4.313, 8.209, 10.968]], "S": [[1.942, 8.13, 6.3], [3.2, 12.807, 0.458], [2.662, 5.201, 2.456], [0.966, 7.741, 9.666], [1.677, 0.854, 12.123], [11.682, 2.299, 1.242], [0.476, 3.127, 0.413], [5.585, 4.792, 9.814], [10.065, 11.99, 11.533], [0.067, 2.836, 3.9], [6.024, 2.502, 1.755], [1.944, 11.636, 13.58], [11.943, 5.719, 7.741], [10.253, 1.815, 2.586], [9.702, 5.834, 3.677], [10.149, 12.036, 2.496]], "Se": [[10.791, 8.24, 11.094], [10.783, 2.379, 11.52], [2.652, 11.81, 11.537], [4.253, 11.065, 5.672], [12.192, 12.175, 5.677], [6.54, 1.886, 5.276], [8.399, 0.02, 13.788], [6.663, 5.293, 14.107], [11.431, 0.708, 4.155], [13.924, 3.998, 10.71], [6.689, 11.795, 1.045], [11.742, 8.779, 3.561], [2.017, 7.894, 11.607], [12.205, 12.53, 11.303], [5.957, 7.766, 5.018], [8.73, 1.794, 6.054], [10.062, 6.05, 11.653], [11.51, 4.656, 4.176], [0.835, 4.38, 7.249], [6.589, 10.32, 2.919], [13.467, 5.633, 12.351], [4.648, 13.451, 5.747], [10.417, 1.149, 9.514], [2.797, 3.928, 8.445], [1.347, 13.617, 10.626], [13.218, 10.449, 10.924], [9.538, 8.919, 9.259], [11.822, 12.507, 7.987], [8.028, 12.415, 5.593], [13.695, 11.771, 2.668], [7.445, 9.723, 9.996], [6.219, 13.171, 10.898], [6.305, 7.394, 1.09], [8.682, 13.993, 7.201], [0.178, 9.204, 5.529], [12.226, 0.28, 0.421], [12.848, 8.803, 7.182], [3.13, 1.378, 2.392], [4.374, 8.299, 0.23], [7.78, 3.889, 1.275], [7.38, 3.619, 9.82], [3.931, 3.017, 13.435], [6.767, 0.962, 3.063], [7.1, 2.374, 11.876], [3.666, 3.017, 5.055], [11.564, 9.101, 1.239], [4.311, 4.588, 6.734], [1.139, 13.178, 3.379], [1.153, 0.486, 6.666], [8.552, 6.431, 7.046], [11.864, 6.893, 0.491], [3.058, 5.015, 12.568], [1.285, 11.378, 8.098], [3.814, 1.528, 11.681], [9.685, 9.168, 4.59], [12.791, 5.96, 5.562], [3.327, 0.023, 7.442], [10.637, 4.042, 7.698], [11.964, 2.068, 8.026], [6.205, 5.538, 4.255], [4.347, 9.321, 8.875], [4.275, 10.619, 3.408], [1.162, 6.497, 1.462], [8.067, 10.628, 13.84], [6.371, 7.278, 7.257], [13.081, 2.078, 11.739], [7.12, 11.924, 9.148], [5.059, 9.668, 12.688], [6.094, 6.616, 11.104], [9.718, 6.271, 13.963]]}}, "structure_relaxed_by_dft": {"cubic_cell_side_angstrom": 14.373, "positions_angstrom": {"As": [[9.842, 12.494, 13.827], [8.192, 0.362, 11.477], [8.307, 4.898, 5.159], [1.597, 14.24, 1.153]], "Ge": [[1.413, 2.67, 5.659], [13.338, 10.774, 8.604], [11.976, 13.514, 2.507], [2.083, 9.234, 8.375], [10.129, 11.603, 4.695], [1.647, 3.195, 2.261], [1.021, 5.101, 13.84], [4.325, 8.292, 11.061]], "S": [[1.878, 8.128, 6.42], [3.04, 12.567, 0.563], [2.785, 5.145, 2.314], [1.041, 7.742, 9.728], [1.797, 0.866, 12.208], [11.736, 2.391, 1.324], [0.475, 3.115, 0.365], [5.614, 4.897, 9.881], [10.13, 12.156, 11.593], [0.099, 2.939, 3.86], [6.067, 2.601, 1.854], [1.824, 11.623, 13.58], [12.059, 5.772, 7.834], [10.335, 1.897, 2.684], [9.717, 5.925, 3.703], [10.18, 12.171, 2.489]], "Se": [[10.853, 8.228, 11.219], [10.958, 2.283, 11.576], [2.679, 11.899, 11.586], [4.374, 11.1, 5.69], [12.24, 12.242, 5.728], [6.592, 1.852, 5.337], [8.493, 0.161, 13.849], [6.706, 5.306, 14.17], [11.525, 0.743, 4.211], [13.976, 4.143, 10.736], [6.636, 11.89, 0.996], [11.88, 8.885, 3.607], [2.028, 8.015, 11.675], [12.286, 12.616, 11.352], [6.074, 7.837, 5.047], [8.809, 1.793, 6.075], [10.111, 6.064, 11.86], [11.486, 4.715, 4.292], [0.797, 4.3, 7.281], [6.664, 10.382, 2.884], [13.499, 5.642, 12.493], [4.744, 13.476, 5.852], [10.566, 1.126, 9.489], [2.735, 3.739, 8.502], [1.418, 13.731, 10.696], [13.244, 10.497, 10.992], [9.51, 8.898, 9.424], [11.845, 12.554, 8.06], [8.109, 12.486, 5.637], [13.739, 11.944, 2.736], [7.47, 9.829, 10.138], [6.273, 13.312, 10.983], [6.409, 7.424, 1.043], [8.775, 14.094, 7.215], [0.171, 9.26, 5.627], [12.276, 0.368, 0.467], [12.87, 8.852, 7.232], [3.156, 1.342, 2.32], [4.422, 8.281, 0.264], [7.849, 3.888, 1.201], [7.432, 3.758, 9.829], [3.984, 3.058, 13.536], [6.801, 1.001, 3.105], [7.209, 2.532, 11.912], [3.708, 2.987, 5.082], [11.816, 9.057, 1.276], [4.284, 4.473, 6.882], [1.018, 13.491, 3.355], [1.18, 0.466, 6.614], [8.612, 6.44, 7.048], [11.987, 6.784, 0.691], [3.062, 5.009, 12.613], [1.212, 11.433, 8.155], [3.939, 1.521, 11.815], [9.761, 9.247, 4.558], [12.837, 5.99, 5.624], [3.326, 14.345, 7.462], [10.758, 4.102, 7.878], [12.121, 2.107, 8.079], [6.16, 5.566, 4.346], [4.357, 9.411, 8.966], [4.358, 10.696, 3.416], [1.254, 6.477, 1.425], [8.032, 10.849, 13.833], [6.476, 7.393, 7.279], [13.256, 2.113, 11.682], [7.197, 12.034, 9.261], [5.065, 9.706, 12.832], [6.14, 6.739, 11.157], [9.84, 6.289, 14.18]]}}, "run_times": ["melt and quench on a learned NEP in LAMMPS, and an anneal on PET-MAD-S 1.6, 6 runs (98 to 102 atoms): 824 to 1,818 s each on 4 vCPUs (AMD EPYC).", "r²SCAN+rVV10 relaxation in VASP, 6 runs (98 to 102 atoms): 648 to 2,774 s each on 16 vCPUs (AMD EPYC, Intel Xeon).", "r²SCAN response to a field in VASP, 4 runs (98 to 102 atoms): 1,253 to 2,149 s each on 16 vCPUs (AMD EPYC, Intel Xeon).", "r²SCAN+rVV10 force constants in VASP, 4 runs (98 to 102 atoms): 404 to 1,145 s each on 16 vCPUs (AMD EPYC, Intel Xeon).", "r²SCAN+rVV10 elastic constants in VASP, 6 runs (98 to 102 atoms): 944 to 1,758 s each on 16 vCPUs (AMD EPYC, Intel Xeon).", "HSE06 levels in VASP, 4 runs (98 to 102 atoms): 226 to 284 s each on 16 vCPUs (AMD EPYC).", "r²SCAN optical spectrum in VASP, 4 runs (98 to 102 atoms): 528 to 1,400 s each on 16 vCPUs (AMD EPYC)."]}